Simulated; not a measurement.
{"formula": "FeS2", "space_group": "Pa-3", "property": "the elastic constants, and the bulk, shear and Young's moduli", "method": {"name": "small strains, starting from the crystal as relaxed in r²SCAN", "program": "VASP 6.6.1", "run_in": "r²SCAN", "as_run": ["VASP strained the relaxed crystal, in r²SCAN."], "in_general": "The cell is strained slightly along each independent direction, its atoms are relaxed, and the elastic constants are read from the stresses, in the ground state's own method and magnetic order. The moduli are Hill's means for a dense polycrystal at 0 K. They say how a perfect crystal gives at first, and nothing of when it yields or breaks. Our DFT code, VASP or ABINIT gives the forces and stresses, and our own scripts fit the constants to them. Outside our DFT code they also relax the atoms, and they correct VASP's stress for its cutoff."}, "notes": ["VASP strained the relaxed crystal, in r²SCAN."], "structure": {"cell": {"a": 5.403}, "sites": [["Fe", "4a", 0, 0, 0], ["S", "8c", 0.385, 0.385, 0.385]], "relaxed_in": "r²SCAN", "starting_structure": "a measured one from the Crystallography Open Database"}, "values": {"bulk_modulus_in_GPa": 148, "shear_modulus_in_GPa": 145, "Young's_modulus_in_GPa": 328}, "notes_on_the_results": {"notes": ["Elastic constants in GPa (atoms relaxed under strains of about 1%): C₁₁ = 399, C₁₂ = 22.6, C₄₄ = 121.", "A polycrystal, by Hill's mean: bulk modulus 148 GPa, shear modulus 145 GPa, Young's modulus 328 GPa, Poisson's ratio 0.13."]}, "run_times": {"this_calculation": ["The learned potential PET-OMat, finite-difference Hessian to precondition DFT's relaxation, 2 runs (12 atoms): 9 to 10 s each on 4 vCPUs (AMD EPYC).", "VASP, r²SCAN relaxation in a fixed cell for the elastic constants, 2 runs (12 atoms, 432 k-points, 3 steps): 18 to 22 min each on 16 vCPUs (AMD EPYC).", "Together these used 10 vCPU-hours."]}}